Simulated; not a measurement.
{"formula": "YAuTe2", "space_group": "Ima2", "property": "infrared spectrum", "method": {"name": "r²SCAN+rVV10, from the harmonic vibrations at Γ and the Born charges, with the response to a field in r²SCAN", "program": "dft", "known_error": "In our tests of r²SCAN on 200 measured infrared and Raman lines of 41 crystals, half of the frequencies were within 1.6% and nine in ten within 7%, soft ones worst, but no intensity was compared with a measurement."}, "notes": ["By symmetry, the optical modes are 4A2, seen in Raman spectra alone; and 5A1 + 5B1 + 7B2, seen in both Raman and infrared spectra.", "Only a few kinds of bond are examined in naming a mode's motion, so it may also stretch others.", "The lines are at their harmonic, transverse frequencies. Stability away from Γ wasn't calculated. Intensities are areas, averaged over directions and for a mole of the formula as it's written. A relative one has the largest as 100, and is null where symmetry forbids the line. Brackets give the direction of the field that is absorbed. Only the main shares of the kinetic energy are given.", "The remaining notes are on the crystal's structure and ground state.", "The ground state's two gaps alone don't show whether spin–orbit coupling has inverted the bands.", "Without spin–orbit coupling, a narrow gap in r²SCAN+rVV10 of a compound of Sb, Te, Hg or Tl can be too wide as well as too narrow.", "With spin–orbit coupling a gap in r²SCAN+rVV10 is usually too narrow, unless the bands are inverted, so it needn't be nearer the real one than the gap without."], "caution": "Some of these results are doubtful; see the notes after them.", "values": {"infrared_active_lines": 17, "strongest_line_cm-1": null}, "structure": {"cell": {"a": 8.139, "b": 4.108, "c": 13.119}, "sites": [["Y", "4b", 0.25, 0.0124, 0], ["Au", "4a", 0, 0, 0.1868], ["Te", "4a", 0, 0, 0.4119], ["Te", "4b", 0.25, 0.5642, 0.1835]], "relaxed_in": "r²SCAN+rVV10", "starting_structure": "a calculated one from the Alexandria database"}, "ground_state": {"method": "r²SCAN+rVV10", "program": "dft", "energy_above_hull_meV_per_atom": 32, "magnetic_order": "none"}, "notes_on_the_results": {"notes": ["In r²SCAN+rVV10 the gap is only 0.24 eV, under the 0.3 eV that we ask of an infrared spectrum. So the spectrum's numbers are only as calculated, and none but the number of lines counts as a value.", "The Born charges, as means over directions and each element's atoms, are 3.53 for Y, 0.60 for Au and −2.06 for Te. A line's dipole needn't follow from the mean Born charges, since their principal values run from 2.76 to 4.13 for Y, from −0.54 to 1.49 for Au and from −2.74 to −1.36 for Te.", "Spin–orbit coupling more than halves the gap in r²SCAN+rVV10, so these values, which leave it out, may be far off."]}, "run_times": {"this_property": ["r²SCAN+rVV10 finite-difference Γ-point phonons with their ground state (8 atoms, 189 k-points): 54 s on 16 vCPUs (AMD EPYC).", "r²SCAN DFPT permittivity and Born charges with their ground state (8 atoms, 189 k-points, 1,125-point k-mesh for the density and further k-points of its own for the field's response): 2.0 min on 16 vCPUs (AMD EPYC).", "Together these used 47 vCPU-minutes."]}}